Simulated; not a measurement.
{"formula": "Ba2HfO4", "space_group": "I4/mmm", "property": "self-trapping of a carrier as a small polaron", "of": {"carrier": "electron"}, "method": {"name": "r²SCAN supercell at one k-point, searched from several distortions in PBEsol, with the carrier's self-interaction avoided by taking its energy from an orbital of the distorted, neutral cell and its forces from a run with a twentieth of it", "program": "VASP 6.6.1, with our DFT code for the permittivities", "known_error": "In 34 cases in oxides and halides, of which only three were free holes, it agreed with measurement on whether a carrier traps itself."}, "notes": ["A starting distortion around a single atom was calculated for Ba and Hf, and for no other element.", "The values leave out spin–orbit coupling.", "The remaining notes are on the crystal's structure and ground state.", "The gap in r²SCAN is typically 20 to 30% too narrow, by our tests."], "values": {"trapping_energy_eV": 0.0}, "structure": {"cell": {"a": 4.166, "c": 13.482}, "sites": [["Ba", "4e", 0, 0, 0.3524], ["Hf", "2a", 0, 0, 0], ["O", "4c", 0, 0.5, 0], ["O", "4e", 0, 0, 0.1561]], "relaxed_in": "r²SCAN", "starting_structure": "a calculated one from the Materials Project"}, "ground_state": {"method": "r²SCAN", "program": "our DFT code", "energy_above_hull_meV_per_atom": 0, "magnetic_order": "none"}, "notes_on_the_results": {"notes": ["The supercell has 63 atoms, and its images lie 11.1 Å apart. In that cell, at one mean-value k-point, away from Γ, VASP relaxed three starting distortions with PBEsol, in which none bound the electron, and then the likeliest of them with r²SCAN. In r²SCAN, at that k-point, the undistorted cell's lowest empty orbital is 63% on Ba and 33% on Hf, counting only what lies within spheres about the atoms, which would miss much of it if it is s-like.", "No self-trapped electron was found. From the likeliest starting structure it spread too far to count as localised in both functionals, even when the forces that it exerts on the atoms were artificially increased. So the trapping energy is given as 0. A large polaron, wider than the cell, isn't ruled out."]}, "run_times": {"this_property": ["Our DFT code, r²SCAN single point (7 atoms, 72 k-points): 5 s on 4 vCPUs (AMD EPYC).", "Our DFT code, r²SCAN DFPT Γ-point phonons, permittivity and Born charges with their ground state (7 atoms, 72 k-points, further k-points of its own for the field's response): 35 s on 4 vCPUs (AMD EPYC).", "pydefect, finite-size charge corrections, 2 runs: 2 to 3 s each on 4 vCPUs (AMD EPYC)."]}}